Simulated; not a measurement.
{"formula": "CrMnFeAl", "space_group": "R3m", "property": "magnetic ground state among collinear orders", "method": {"name": "r²SCAN", "program": "dft", "known_error": "On metals of V to Ni other than oxides and halides in our tests, it told rightly whether a magnet has a net moment or is an antiferromagnet in 82 of 96, made strong magnets' net moments 14% too large on average, and gave moments to 13 of 22 that have no magnetic order. Its competing phases and elements may have used any of our builds. Put on one zero, their energies agreed within 0.13 meV per atom in nine of ten, but about one magnetic run in fifty ended in another state."}, "notes": ["The moments are spins alone, and a site's is that within a sphere whose radius is about 0.4 of its atom's shortest bond.", "r²SCAN puts the magnetic metals Cr, Fe and Co too low in energy beside many of their compounds, so one that has been made can seem unstable, most of all where that element is among its competing phases.", "Plain r²SCAN's moments in the antiferromagnetic metals that we tested were about right where the measured ones are large, but 1 to 2 μB too high where those are about 2 μB or less. Plain r²SCAN also gives moments, small or large, to many metals that have no magnetic order."], "caution": "Some of these results are doubtful; see the notes after them.", "values": {"magnetic_order": "antiferromagnetic", "kind_of_order_is_decided_in_this_method": true, "net_moment_μB_per_formula_unit": 0.0, "site_moments_μB": {"Cr": [1.99, -1.99], "Mn": [3.13, -3.13], "Fe": [2.47, -2.47]}, "list_of_orders": [{"order": "spins opposed in 1/3 of the Fe–Mn pairs at 2.92 Å (no moment on Cr)", "energy_meV_per_magnetic_atom": -13.5}, {"order": "Cr opposed to Mn (spins opposed in all of the Cr–Mn pairs at 2.53 Å, none of the Cr–Fe pairs at 2.53 Å and all of the Fe–Mn pairs at 2.92 Å) (0.5 μB on Fe)", "energy_meV_per_magnetic_atom": 0}, {"order": "Cr opposed to Mn and Fe (spins opposed in all of the Cr–Mn pairs at 2.53 Å, all of the Cr–Fe pairs at 2.53 Å and none of the Fe–Mn pairs at 2.92 Å) (2.4 μB on Cr)", "energy_meV_per_magnetic_atom": 15.3}, {"order": "the ground state's order (spins opposed in 3/4 of the Cr–Mn pairs at 2.53 Å, 1/4 of the Cr–Fe pairs at 2.53 Å and half of the Fe–Mn pairs at 2.92 Å)", "energy_meV_per_magnetic_atom": 31}, {"order": "Cr and Mn opposed to Fe (spins opposed in none of the Cr–Mn pairs at 2.53 Å, all of the Cr–Fe pairs at 2.53 Å and all of the Fe–Mn pairs at 2.92 Å) (1.2 μB on Fe)", "energy_meV_per_magnetic_atom": 259}]}, "structure": {"cell": {"a": 4.186, "c": 10.203}, "sites": [["Cr", "3a", 0, 0, 0], ["Mn", "3a", 0, 0, 0.2636], ["Fe", "3a", 0, 0, 0.7729], ["Al", "3a", 0, 0, 0.5136]], "relaxed_in": "r²SCAN", "starting_structure": "a calculated one from the Open Quantum Materials Database"}, "ground_state": {"method": "r²SCAN", "program": "dft", "energy_above_hull_meV_per_atom": 160}, "notes_on_the_results": {"notes": ["By their coarse meshes of k-points, the list's energies can be several meV off.", "The crystal's relaxation began in space group F-43m with 4 atoms in the primitive cell, and didn't keep that symmetry.", "Spins are opposed in all of the Cr–Fe pairs at 2.32 Å and in all of the Cr–Mn pairs at 2.52 Å.", "This is the lowest state found from 16 collinear starts. The list's distances and energies, per Cr or Mn or Fe atom, are from rougher runs with fewer k-points, on the structure relaxed from parallel spins. With the two compared states relaxed and with the full k-points, this state lies 36 meV per Cr or Mn or Fe atom below the state that parallel spins led to. The order that is lowest in the list was relaxed too, and ended clearly higher. Some spins of a parallel start turned over by themselves, so there is no relaxed parallel state to compare with. The list leaves out further states, from +85 up.", "This order ends lower than in the list, after a relaxation that strains the crystal by up to 1.5% and shifts atoms by up to 0.13 Å."]}}